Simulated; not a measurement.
{"about": "The threshold displacement energy is the least kinetic energy that one atom of a crystal has to be given for a defect to be left behind. It decides which ions and electrons damage the crystal in plasma etching, ion implantation and electron microscopy, and it depends strongly on the direction of the kick. This record gathers one atom's thresholds in all the directions that were calculated, each of which has a record of its own. Simulators of implantation and radiation damage take the mean over directions. The damage may be among any of the crystal's elements, and not only the struck one.", "case": "P, bonded to 4 Ga, in GaP (zinc blende structure)", "method": "Born–Oppenheimer molecular dynamics in r²SCAN, in VASP (plane waves to 300 eV, the PAW files Ga, P, one mean-value k-point, no spin, and Gaussian smearing of 0.1 eV), in a cell of 144 atoms at the lattice constants of r²SCAN. One atom of the relaxed crystal is given the kick, and our own velocity Verlet integrator moves the atoms on VASP's forces. Friction on the half of the atoms that lie farthest from the kick stands in for the rest of the crystal. A trajectory ends once every atom is back on a site of its own element, though not necessarily its first one, or once the damage has stopped changing. What is left is then relaxed, and counts as damage if an atom is still out of place and the cell lies over 0.5 eV above the perfect one. The kick is raised in strides of 20%, or more while no atom gets far, and the first stride that leaves damage is halved. Where an atom first went over 1.8 bonds and came back, at under two thirds of the threshold, the kicks 9.5% on either side are tried too.", "limits": "The nuclei are classical and start at rest, with no thermal or zero-point motion, which would blur the threshold. The electrons stay in their lowest state without spin, so excited states and doping play no part. The cell as a whole is neutral, though a vacancy and an interstitial in it can take opposite charges. Damage counts as lasting if it's still there at the end, however small the barrier to its healing, so much of it may not survive at room temperature. A stronger kick doesn't always leave more damage, and a narrow window of damage can be missed between the kicks that were tried, or below them.", "tests_of_the_method": "The cell's size, the friction and the rules for ending a trajectory were tested without DFT, on 180 thresholds in eight classical models of Si, diamond, SiC, GaN, CdTe, quartz and MgO, against longer runs in cells of about 4,000 atoms with no friction, and with the damage relaxed in both. Of the thresholds for any damage, 60% were the same and 86% within 20%, but 8% differed by over a factor of 1.5, and those for a vacancy and an interstitial did about as well. In the same models a search in steps of 9.5% found a lower window of damage in a tenth of the cases, a median 30% lower. The PAW files' errors at short range are from two free atoms' energy in r²SCAN, in VASP at 400 eV, less that with all electrons, in PySCF. Of 24 relaxed vacancy–interstitial pairs that were drawn at random (in Al2O3, AlN, GaAs, Ge, MgO, Si3N4, SiC, SiGe, SiO2), and run for 0.5 ps at about 250 K, 24 lasted. ", "lab_check": "In tetrahedral semiconductors this method passed its check against measurements. It sets r²SCAN's least threshold for a vacancy and an interstitial, over 10 to 16 directions, against one study's least threshold for each atom, as measured by irradiation with electrons: Si in Si, 10.4 against 12.9 eV (−19%, Loferski and Rappaport, Phys. Rev. 111, 432 (1958)); Ge in Ge, 9.52 against 14.5 eV (−34%, Loferski and Rappaport, Phys. Rev. 111, 432 (1958)); C in diamond, 31.1 against 35 eV (−11%, Phys. Rev. B 14, 3690 (1976)); C in SiC (3C), 18 against 21 eV (−14%, Limoge, C. R. Physique 9, 370 (2008)); As in GaAs, 10.4 against 10 eV (+4%, Barry et al., IEEE Trans. Nucl. Sci. 37, 1726 (1990)); P in InP, 10.4 against 8 eV (+30%, Massarani and Bourgoin, Phys. Rev. B 34, 2470 (1986)); Ga in GaN, 23.7 against 19 eV (+25%, IEEE Trans. Nucl. Sci. (2002)). The median error is 19%, against a pass mark of 25%. Of the 13 pairs whose measured values differ by a factor of 1.5 or more, 11 are in the right order, against a mark of 80%, and the error in their log ratios is 32% of those ratios' size, against a mark of 50%. Our rule for an empty site was changed after InP's first results had been seen. That is 7 of the 14 atoms that were planned, and the rest were left out for their cost and their little use in chips. Indium in InP wasn't among them, as its two measurements disagree (3 to 4 eV, and 6.7), but our 10.4 eV is at least 55% over both, and with 6.7 the pairs' order would just miss its mark. Our damage may be among any element and has to last only a picosecond or less, whereas a measurement is put down to one element, and sees only defects that last far longer.", "crystal_in_r²SCAN": {"name": "GaP (zinc blende structure)", "axes_in_which_directions_are_indexed_Å": {"a": [5.467, 0.0, 0.0], "b": [0.0, 5.467, 0.0], "c": [0.0, 0.0, 5.467]}, "volume_per_atom_Å³": 20.42, "masses_Da": {"Ga": 69.72, "P": 30.97}, "shortest_distance_between_the_supercell's_images_Å": 15.9, "the_struck_atom's_bonds_Å": {"Ga": [2.37, 2.37, 2.37, 2.37]}, "the_struck_atom's_Bader_charge": -0.8, "mean_Bader_charges": {"Ga": 0.8, "P": -0.8}}, "threshold_in_r²SCAN_for_any_lasting_damage": {"least_found": {"eV": 12.5, "direction": "about 3° off [1 0 0], 52° from pointing at a bonded neighbour"}, "mean_over_random_directions": {"eV": 20.3, "standard_error_eV": 3.6, "standard_error_as_percent": 18, "directions": 6}}, "threshold_in_r²SCAN_for_a_vacancy_and_an_interstitial": {"least_found": {"eV": 12.5, "direction": "about 3° off [1 0 0], 52° from pointing at a bonded neighbour"}, "mean_over_random_directions": {"eV": 25.2, "standard_error_eV": 5.0, "standard_error_as_percent": 20, "directions": 6, "note": "In 1 of its 6 directions, the kick empties a site of another element, and none of P."}}, "by_direction_in_r²SCAN": [{"direction": "about 3° off [1 0 0], 52° from pointing at a bonded neighbour", "unit_vector": [0.999, 0.005, -0.052], "for_any_lasting_damage_eV": 12.5, "for_a_vacancy_and_an_interstitial_eV": 12.5}, {"direction": "about 3° off [1 1 1], 68° from pointing at a bonded neighbour", "unit_vector": [0.613, 0.577, 0.539], "for_any_lasting_damage_eV": 13.7, "for_a_vacancy_and_an_interstitial_eV": 13.7, "note": "In this direction the damage was watched three times as long as in others, since that of one kick had healed, or seemed to change, after the usual time."}, {"direction": "about 3° off [−1 −1 −1], 3° from pointing at a bonded neighbour", "unit_vector": [-0.535, -0.607, -0.587], "for_any_lasting_damage_eV": 13.7, "for_a_vacancy_and_an_interstitial_eV": 13.7, "note": "The site that is emptied is one of Ga.", "doubts": ["Some of these results are doubtful; see the notes after them."], "notes_on_the_results": {"doubts": ["At 13.1 eV a Ga–P distance fell to 1.59 Å, where these PAW files put two free atoms' energy 0.5 eV (4% of the kick) over that with all electrons.", "At 14.3 eV a Ga–P distance fell to 1.57 Å, where these PAW files put two free atoms' energy 0.6 eV (4% of the kick) over that with all electrons."]}}, {"direction": "about 3° off [1 1 0], 33° from pointing at a bonded neighbour", "unit_vector": [0.73, 0.683, -0.04], "for_any_lasting_damage_eV": 15.0, "for_a_vacancy_and_an_interstitial_eV": 18.0}, {"direction": "random direction 1, along [−0.2 −1 −0.57], 29° from pointing at a bonded neighbour", "unit_vector": [-0.171, -0.856, -0.489], "for_any_lasting_damage_eV": 19.7, "for_a_vacancy_and_an_interstitial_eV": 41.0, "doubts": ["Some of these results are doubtful; see the notes after them."], "notes_on_the_results": {"doubts": ["At 20.6 eV the total energy drifted by -0.7 eV, or 4% of the kick."]}}, {"direction": "random direction 2, along [−0.08 −1 −0.75], 33° from pointing at a bonded neighbour", "unit_vector": [-0.061, -0.8, -0.597], "for_any_lasting_damage_eV": 19.7, "for_a_vacancy_and_an_interstitial_eV": 19.7}, {"direction": "random direction 3, along [0.32 −0.48 1], 26° from pointing at a bonded neighbour", "unit_vector": [0.275, -0.418, 0.866], "for_any_lasting_damage_eV": 37.4, "for_a_vacancy_and_an_interstitial_eV": 41.0, "note": "The site that is emptied is one of Ga.", "doubts": ["Some of these results are doubtful; see the notes after them."], "notes_on_the_results": {"doubts": ["At 39.1 eV the total energy drifted by -1.3 eV, or 3% of the kick."]}}, {"direction": "random direction 4, along [1 0.08 0.09], 55° from pointing at a bonded neighbour", "unit_vector": [0.992, 0.084, 0.091], "for_any_lasting_damage_eV": 15.0, "for_a_vacancy_and_an_interstitial_eV": 15.0}, {"direction": "random direction 5, along [0.75 0.4 1], 54° from pointing at a bonded neighbour", "unit_vector": [0.57, 0.306, 0.762], "for_any_lasting_damage_eV": 13.7, "for_a_vacancy_and_an_interstitial_eV": 18.0, "notes_on_the_results": {"doubts": ["The damage at 14.3 eV lies in a narrow window, since the next stronger kick that was tried, 17.2 eV, left none."]}}, {"direction": "random direction 6, along [0.17 −1 0.01], 48° from pointing at a bonded neighbour", "unit_vector": [0.166, -0.986, 0.014], "for_any_lasting_damage_eV": 16.4, "for_a_vacancy_and_an_interstitial_eV": 16.4}], "structures": {"about": "Lengths are in Å, positions are Cartesian, and atoms are counted from 0.", "primitive_cell": {"symbols": ["Ga", "P"], "cell": [[0.0, 2.7334, 2.7334], [2.7334, 0.0, 2.7334], [2.7334, 2.7334, 0.0]], "positions": [[5.4668, 5.4668, 5.4668], [1.3667, 1.3667, 1.3667]]}, "struck_atom_of_the_primitive_cell": 1, "supercell_in_primitive_vectors": [[-5, 2, 2], [-2, 5, -1], [2, 1, -5]], "struck_atom_of_the_supercell": {"number": 1, "starts_at": [15.034, -9.567, -1.367]}}, "run_times": ["a leg of a r²SCAN trajectory in VASP, 125 runs (144 atoms): 253 to 3,705 s each on 32 vCPUs (AMD EPYC, Intel Xeon).", "r²SCAN relaxation after a trajectory, in VASP, 23 runs (144 atoms): 218 to 1,462 s each on 32 vCPUs (AMD EPYC, Intel Xeon)."]}